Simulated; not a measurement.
{"molecule": "PBr2", "what": "The cross section and rate for the ionisation of phosphorus dibromide by electrons, with its polarisability, in the gas", "formula": "Br2P", "about": "Each species is calculated as one molecule in vacuum, in its lowest form found. Molecules are chosen to fill series, and some have never been made.", "series": ["The ions of MBr2, in the gas", "The ions of PBrX, in the gas", "The ions of PX2, in the gas", "The ions of PH₂₋ₙBrₙ, in the gas", "The ions of PF₂₋ₙBrₙ, in the gas", "The ions of PCl₂₋ₙBrₙ, in the gas", "The ions of PBrₙ, in the gas"], "method": {"structure": "The lowest form found of the neutral, a doublet, from starts that the learned potential OrbMol-v2 proposed. It was relaxed in ωB97X-D3(BJ), in PySCF.", "cross_section": "The binary-encounter-Bethe (BEB) model of Kim and Rudd (Phys. Rev. A 50, 3954), a formula with no fitted constant, on the binding and kinetic energies of Hartree–Fock orbitals from PySCF 2.15.1. Those are in def2-TZVP. The level with the largest share (92%) of the orbital that ωB97X-D3(BJ)'s ion lacks is moved to ωB97M-V's vertical ionisation energy, as is any that lies above that, and the others keep Hartree–Fock's energies, which are often too deep. The rates depend strongly on those levels, so they're rougher than the peak. It's the total over all the ions that a collision gives, but leaves out excitation followed by autoionisation. Orbitals of like energies are listed together. Atoms beyond Ne have that basis uncontracted, and SBKJC core potentials, after Huo and Kim (Chem. Phys. Lett. 319, 576). Ionisation from those cores is left out.", "on_G₀W₀'s_levels": "The same sum, on ωB97X-D3(BJ)'s orbitals in that basis, with their binding energies from PySCF's G₀W₀ (density-fitted, by analytic continuation), and with no level moved. Each estimates a band of the photoelectron spectrum, without spin–orbit coupling, though beyond about 20 eV a real band often breaks up into satellites. Levels that DFT puts deeper than 40 eV only keep DFT's energies, and are marked so. A level's make-up is Löwdin's, in the free atoms' orbitals. Each spin has levels of its own, which only roughly stand for the ion's multiplets.", "dipole_and_polarisability": "ωB97M-V without its VV10 term, in PySCF, with all electrons in x2c-TZVPPall and diffuse functions. The polarisability is the electronic part alone, from the dipole in small static fields."}, "checks_against_measurements": ["On 13 measured peak cross sections of main-group molecules (etchants, CO2 and halides of Si, Ga, Ge and Sn), BEB on Hartree–Fock's levels is off by a mean of 1.54 Å² (20.6%), and it misses the limits that were set beforehand (20% in values, 50% in their differences, and 85% of those with the right sign). Its mean signed error is -9.8%, and its largest is 3.71 Å². Its differences between related molecules are 38% off, and 10 of the 11 that are clearly not zero have the right sign. On those 13, BEB on G₀W₀'s levels is off by 22.7%, and misses the limits too. On 7 more (alcohols, oxides of nitrogen and C2H2), which are too few to judge, the two are off by 12.5% and 20.6%, or 16.1% and 19.5% with a rough value for SiMe4.", "The rates, and the cross sections away from the peak, aren't checked.", "On 240 measured photoelectron bands up to 20 eV, of 50 small closed-shell molecules with no metal (matched in order), G₀W₀ is off by a mean of 0.24 eV (1.6%) and at most 1.0 eV, which passes the limit of 3% that was set beforehand. On 58 measured first bands of closed shells, many with heavy atoms, G₀W₀ is off by a mean of 0.15 eV (1.3%) and at most 0.5 eV, which passes the limit of 3% that was set beforehand. Radicals' aren't checked.", "On 16 measured polarisabilities (of hydrides, halides, three metallocenes and OsO4), ωB97M-V is off by a mean of 0.31 Å³ (3.6%), which passes the limit of 6% that was set beforehand, as do its trends. It had no case like this one, so this counts as unchecked."], "vertical_ionisation_energy_eV": {"ωB97M-V": 8.51, "PBE0-D3(BJ)": 8.62, "r²SCAN-D4": 8.55, "B2GP-PLYP-D3(BJ)": 8.51, "CCSD(T)": 8.51}, "Hartree–Fock_orbitals_[binding_eV,kinetic_eV,electrons]": [[9.6, 19.6, 1, "moved to the ionisation energy"], [10.9, 18.3, 1], [11.3, 19.4, 3], [11.6, 18.1, 1], [12.2, 18.4, 1], [12.5, 16.1, 1], [13.6, 15.5, 2], [14.1, 15.0, 1], [14.5, 18.2, 2], [19.9, 13.5, 1], [21.7, 13.5, 1], [28.5, 13.6, 2], [29.8, 11.2, 2]], "BEB_cross_section_Å²": {"10 eV": 0.194, "12 eV": 0.677, "15 eV": 2.41, "20 eV": 5.35, "30 eV": 8.81, "50 eV": 11.1, "70 eV": 11.2, "100 eV": 10.4, "200 eV": 7.73, "500 eV": 4.3, "1000 eV": 2.55}, "its_peak": {"eV": 61, "Å²": 11.3}, "BEB_rate_coefficient_for_Maxwellian_electrons_m³_per_s": {"kT = 2 eV": {"value": 4.3e-16, "with_the_methods'_highest_and_lowest_ionisation_energies": [4.1e-16, 4.3e-16]}, "kT = 3 eV": {"value": 3.2e-15, "with_the_methods'_highest_and_lowest_ionisation_energies": [3.1e-15, 3.2e-15]}, "kT = 5 eV": {"value": 1.9e-14, "with_the_methods'_highest_and_lowest_ionisation_energies": [1.9e-14, 1.9e-14]}, "kT = 10 eV": {"value": 9.1e-14, "with_the_methods'_highest_and_lowest_ionisation_energies": [9e-14, 9.1e-14]}}, "on_G₀W₀'s_levels": {"G₀W₀_levels_[binding_eV,kinetic_eV,electrons,make-up]": [[8.8, 19.4, 1, "62% P 3p, 38% Br 4p"], [10.7, 19.3, 2, "81% Br 4p"], [10.9, 19.1, 3, "89% Br 4p"], [11.5, 18.6, 1, "99% Br 4p"], [12.1, 15.8, 1, "81% Br 4p"], [12.9, 15.4, 3, "64% Br 4p, 29% P 3p"], [13.9, 18.2, 2, "68% Br 4p, 24% P 3p"], [18.4, 13.7, 1, "52% P 3s, 29% Br 4p"], [19.3, 13.7, 1, "54% P 3s, 24% Br 4p"], [24.6, 13.9, 2, "89% Br 4s"], [25.6, 11.4, 2, "74% Br 4s"]], "BEB_cross_section_Å²": {"10 eV": 0.152, "12 eV": 0.83, "15 eV": 2.92, "20 eV": 6.09, "30 eV": 9.86, "50 eV": 12.2, "70 eV": 12.2, "100 eV": 11.3, "200 eV": 8.31, "500 eV": 4.6, "1000 eV": 2.72}, "its_peak": {"eV": 59, "Å²": 12.3}, "BEB_rate_coefficient_for_Maxwellian_electrons_m³_per_s": {"kT = 2 eV": 4.8e-16, "kT = 3 eV": 3.7e-15, "kT = 5 eV": 2.2e-14, "kT = 10 eV": 1e-13}, "agreement": "Its first level, at 8.76 eV, is 3% above ωB97M-V's vertical ionisation energy without its spin–orbit shift. Its peak is 9% above that on Hartree–Fock's levels, and its rate at kT = 3 eV is 15% above theirs."}, "in_ωB97M-V": {"dipole_moment_D": 0.49, "mean_polarisability_Å³": 10.6}, "atoms_in_ωB97X-D3(BJ)_Å": "P 0.000 0.000 0.000; Br -0.668 -0.328 2.058; Br 1.819 -1.215 -0.084", "run_times": ["ωB97X-D3(BJ) relaxations of a neutral species, with its vibrations, and its single points in four functionals and with spin–orbit coupling, and its ions at that structure, its Hartree–Fock orbitals and its dipole in small fields, in PySCF (3 atoms): 189 s on 4 vCPUs (AMD EPYC).", "ωB97X-D3(BJ) single points of a neutral and its cation, with the neutral's Hartree–Fock orbitals and G0W0 levels, in PySCF (3 atoms): 54 s on 4 vCPUs (AMD EPYC)."]}